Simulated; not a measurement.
{"property": "binding energies and charge levels of a defect pair", "host": "4H-SiC", "formula": "SiC", "space_group": "P6_3mc", "defect": "B on a site of Si next to N on a site of C", "symbol": "B_Si–N_C", "method": "The defects' values and the gaps are calculated by DFT, and not measured. The main ones are the hybrid HSE06's, with r²SCAN's beside them where those were obtained. The program is the DFT code, a plane-wave PAW code, at 420 eV, with one mean-value k-point in each supercell. In every functional the cell is held at r²SCAN's lattice, and the host's sites and the distances between them are r²SCAN's. At each charge r²SCAN relaxed many starts in the small cell (sites, bonds made or broken, spins and random moves), and the best of those in the main cell. HSE06 then relaxed the best few at the charges that might be stable, with further starts where a carrier might settle on one atom. In the main cell the lowest states' energies add r²SCAN's change from that k-point to a 2×2×2 mesh. Charged cells have Kumagai and Oba's correction (Phys. Rev. B 89, 195205), by our own code, with the static permittivity. Band edges are the perfect crystal's in the same functional, a hybrid's from a coarse mesh plus r²SCAN's change to a fine one, and they aren't shifted to the measured gap. As a check of the size, r²SCAN's lowest structures were relaxed again in the large cell. There is no spin–orbit coupling, dispersion term or vibrational energy. Each run's spin is collinear and fixed. Open shells with no net spin were tried only on dangling bonds in a covalent crystal, or where some moments had turned over by themselves. Holes on separate anions were mostly tried only with parallel spins, so their net spin is undecided.", "known_error": "Against 60 measured levels of pairs, most of them in Si and none a deep one in an oxide, this method's HSE06 missed by 0.09 eV on average and by at most 0.42, so close levels or spins may be in the wrong order, and 14 of the 60 came out metastable or at or beyond a band's edge. Against 18 measured binding energies HSE06 missed by 0.21 eV on average and by at most 0.74, nearly always binding too strongly. Other functionals' values weren't checked against measurements. Levels in wide-gap oxides and nitrides are probably less sure, since they move with the share of exact exchange. The large cell moved about 95% of r²SCAN's levels and bindings by 0.09 eV or less, though it tends to move a layered host's further. Searching 61 defects again, with three times the random moves, found a lower state in HSE06 for 5 of them, by 0.2 to 0.5 eV, and at 7 of 183 stable charges.", "definitions": "The two parts are nearest neighbours of their kinds of site, and an interstitial lies beside its partner or on an atom beside it. A binding energy is the separate parts' energy less the pair's, so it's positive where they attract. At a fixed charge the parts share it in the cheapest way that their counted states allow, which may leave a hole (h⁺) or an electron (e⁻) to the crystal. At a given Fermi level each has its own stable charge, and electrons come and go at that level. A neutral defect is the lowest of its neutral state and its charged ones with their carriers given to the crystal, at the band's edge or self-trapped. Each charge has the lowest sites, shape and spin that were found for it, so a level may join states on unlike sites. Levels are thermodynamic. Stable charges, structures and unlabelled values are HSE06's. A level at or just beyond an edge is of a localised state, and may lie inside the real gap, above all where HSE06's is too narrow. Another functional's values are for the same charges, from its own valence band, and may lie outside its own gap. They're left out where no such state was obtained in it, or its lowest isn't counted. A state isn't counted if a carrier has over 30% of its weight spread on the far half of the atoms, so shallow, hydrogen-like levels are missing, and such a donor or acceptor shows as charged across the gap. Nor is one in which the host breaks down at an extreme charge, by joining its anions with more holes than the parts bring or by further atoms leaving their sites, though most that have a milder charge's shape do count, as do most pairs with v_O at +2. Such states weren't searched in full. A state's energy is its cell's less the perfect cell's, with its electrons exchanged at the valence band's top and no reservoir for its atoms. Its nearest atoms are in Å from its middle. An atom's moment is the spin in its share of the cell, which can be a neighbour's dangling bond's. A small v is a vacancy.", "notes_with_values_in_HSE06_unless_they_name_another_method": [], "band_gap_eV": {"HSE06": 3.14, "r2SCAN": 2.6}, "binding_energies": {"at_fixed_charge": [{"reaction": "B_Si(-1) + N_C(+1) → B_Si–N_C(0)", "binding_eV": {"HSE06": 0.88, "r2SCAN": 0.91, "r2SCAN_in_the_large_cell": 0.91}}], "by_fermi_level_in_HSE06": [{"fermi_level": "the valence band's top", "reaction": "B_Si(0) + N_C(+1) + e⁻ → B_Si–N_C(0)", "binding_eV": {"HSE06": 0.59}}, {"fermi_level": "mid-gap", "reaction": "B_Si(-1) + N_C(+1) → B_Si–N_C(0)", "binding_eV": {"HSE06": 0.88}}, {"fermi_level": "the conduction band's bottom", "reaction": "B_Si(-1) + N_C(+1) → B_Si–N_C(0)", "binding_eV": {"HSE06": 0.88}}], "between_neutral_defects_in_HSE06": {"binding_eV": {"HSE06": 3.73}, "with_their_carriers_in_the_crystal": ["N_C(+1)"]}, "further_apart_in_r2SCAN": {"charge": 0, "about": "Some pairings beyond nearest neighbours, on the nearest pair's kinds of site, each relaxed once at its spin, with no search. A negative energy means that it's bound more strongly.", "pairings": [{"sites_apart_Å": 3.61, "energy_above_the_nearest_pair_eV": {"r2SCAN": 0.49}}, {"sites_apart_Å": 3.62, "energy_above_the_nearest_pair_eV": {"r2SCAN": 0.48}}]}}, "stable_charges_in_HSE06": [0], "charge_transition_levels": [], "parts_alone": {"B_Si": {"stable_charges_in_HSE06": [0, -1], "charge_transition_levels": [{"transition": "(0/-1)", "above_valence_band_eV": {"HSE06": 0.29}, "below_conduction_band_in_HSE06_eV": 2.85}], "levels_at_or_just_beyond_an_edge_in_HSE06": [{"transition": "(+1/0)", "above_valence_band_eV": {"HSE06": -0.08}, "below_conduction_band_in_HSE06_eV": 3.22}]}, "N_C": {"stable_charges_in_HSE06": [1], "charge_transition_levels": []}}, "states": [{"method": "HSE06, with r²SCAN's change to the finer mesh in its energy", "charge": 0, "stable_for_fermi_levels_eV": [0.0, 3.14], "net_spin_μB": 0, "structure": "One B lies 0.36 Å from a 4-fold site of Si, with 3 C at 1.65 to 1.66 Å. One N lies on a 4-fold site of C, with 3 Si at 1.80 Å. Those two atoms are 2.43 Å apart.", "energy_eV": {"HSE06": 347.192}, "of_which_Kumagai_Oba_correction_eV": 0, "nearest_atoms": ["B 0.00 0.00 -1.21", "N 0.00 0.00 1.21", "C -1.42 -0.82 -1.47", "C 1.42 -0.82 -1.47", "C 0.00 1.64 -1.47", "Si -1.51 -0.87 1.68", "Si 1.50 -0.87 1.68", "Si 0.00 1.74 1.68"], "next_state_found": {"method": "HSE06, with r²SCAN's change to the finer mesh in its energy", "higher_by_eV": {"HSE06": 0.11}, "net_spin_μB": 0, "structure": "One B lies 0.35 Å from a 4-fold site of Si, with 3 C at 1.65 to 1.67 Å. One N lies on a 4-fold site of C, with 3 Si at 1.80 to 1.81 Å. Those two atoms are 2.41 Å apart."}}, {"method": "HSE06, with r²SCAN's change to the finer mesh in its energy", "charge": -1, "stable_for_fermi_levels_eV": null, "net_spin_μB": 1, "structure": "One B lies 0.54 Å from a 4-fold site of Si, with 3 C at 1.65 to 1.66 Å. One N lies on a 4-fold site of C, with 3 Si at 1.77 to 1.78 Å. Those two atoms are 2.70 Å apart. Its largest moments, in μB, are 0.27 on B.", "energy_eV": {"HSE06": 350.609}, "of_which_Kumagai_Oba_correction_eV": 0.22}, {"method": "HSE06, with r²SCAN's change to the finer mesh in its energy", "charge": -2, "stable_for_fermi_levels_eV": null, "net_spin_μB": 0, "structure": "One B lies 0.74 Å from a 4-fold site of Si, with 3 C at 1.68 Å. One N lies 0.33 Å from a 4-fold site of C, with 3 Si at 1.76 to 1.77 Å. Those two atoms are 2.95 Å apart.", "energy_eV": {"HSE06": 354.373}, "of_which_Kumagai_Oba_correction_eV": 0.751}], "search": {"charges_tried": [-2, -1, 0, 1, 2], "r2SCAN_relaxations_in_the_small_cell": 239, "r2SCAN_relaxations_in_the_main_cell": 17, "HSE06_relaxations": 8}, "host_crystal": {"lattice": "relaxed in r²SCAN", "primitive_cell_Å": ["3.0775 0.0000 0.0000", "-1.5388 2.6652 0.0000", "0.0000 0.0000 10.0765"], "atoms_Å": ["Si 0.0000 0.0000 10.0762", "Si 0.0000 0.0000 5.0380", "Si 0.0000 1.7768 2.5194", "Si 1.5388 0.8884 7.5577", "C 0.0000 0.0000 1.8885", "C 0.0000 0.0000 6.9268", "C 0.0000 1.7768 4.4143", "C 1.5388 0.8884 9.4526"], "static_permittivity_in_r2SCAN_xx_yy_zz": [9.7, 9.7, 10.4], "supercells": {"small": {"atoms": 96, "nearest_image_Å": 10.7}, "main": {"atoms": 160, "nearest_image_Å": 12.3, "matrix": [[0, 4, 0], [2, -1, -1], [-5, -2, 0]], "k_point": [0.188, 0.145, 0.25]}, "large": {"atoms": 320, "nearest_image_Å": 15.9}}}, "run_times": ["search of many r²SCAN relaxations, four at a time, in the small cell, 9 runs (96 atoms): 589 to 1,243 s each on 16 vCPUs (AMD EPYC).", "r²SCAN relaxation, in the main cell, 20 runs: 27 to 140 s each on 8 vCPUs (AMD EPYC).", "HSE06 band edges, in the primitive cell (8 atoms): 8 s on 32 vCPUs (AMD EPYC).", "r²SCAN band edges, in the primitive cell, 2 runs (8 atoms): 6 to 10 s each on 32 vCPUs (AMD EPYC).", "HSE06 relaxation, in the main cell, 9 runs: 5 to 8 s each on one H100.", "r²SCAN single point, in the main cell on 2×2×2 k-points, 20 runs: 29 to 81 s each on 16 vCPUs (AMD EPYC).", "r²SCAN single point, in the main cell, 7 runs: 23 to 45 s each on 8 vCPUs (AMD EPYC).", "r²SCAN relaxation, in the large cell: 31 s on 32 vCPUs (AMD EPYC).", "r²SCAN relaxation, in the large cell: 4 s on one H100."]}